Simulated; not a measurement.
{"property": "adsorption energy", "adsorbate": "acetone", "adsorbate_name": "acetone", "adsorbate_formula": "C3H6O", "surface": "bare β-Mo₂N(001)", "series": ["Adsorption of aldehydes and ketones on bare β-Mo₂N(001), changing the groups on the carbonyl", "Adsorption of acetone on the bare (100) faces of cubic nitrides and carbides, changing the compound"], "definition": "The energy of the slab with one adsorbate, less those of the relaxed clean slab and the free adsorbate, so that a negative one means binding. It has no zero-point, thermal or spin–orbit term.", "method": "Plane-wave PAW DFT, with a dipole correction and Gaussian smearing of 0.2 eV, extrapolated to none. r²SCAN+rVV10 relaxed the slabs at a cutoff of 570 eV with a shifted 2×2 mesh, and their energies are single points with a Γ-centred 3×3 mesh. rev-vdW-DF2 and vdW-DF2 each relaxed the lowest structure and its references again, with no search of its own (so a looser form may be lower in it) and with the slab scaled to its own lattice, at 510 eV (570 for vdW-DF2). The free adsorbate is in a box, at Γ with 0.01 eV of smearing, relaxed from a conformer that the learned potential OrbMol chose. The DFT code's cutoffs are the middle of a smooth edge, and its single points have its search for lower electronic states. The slab's runs have no spin, though r²SCAN+rVV10 would lower the clean one's free energy at this smearing by 0.04 eV by making it magnetic, which is probably an artefact.", "slab": "The slab was cut from the bulk crystal, with 4 atomic layers. The lowest 2 are held at the bulk's places. The best arrangements from annealing with the learned potential PET-MAD-S were at most 0.01 eV lower in DFT. Its cell has 64 Mo and 32 N, and one adsorbate on one side, which is 0.69 per nm².", "search": "The learned potential PET-MAD with D3 and another learned potential proposed poses from 240 starts and 48 further moves. DFT took a few steps in 10 trials, and went on to relax 4. The search was for the whole molecule, and didn't look for its reactions, whose products may lie much lower. Starts were put in contact, so a barrier may lie between the gas and a structure here.", "known_errors": "Against 5 measured energies of small molecules on RuO₂, IrO₂ and TiN, r²SCAN+rVV10 failed our check. It missed them by 0.47 eV on average (41% of their mean), mostly binding too strongly. The other methods' errors in the energies were 31% in rev-vdW-DF2, 17% in vdW-DF2 and 36% in RPBE. Against the RPA on its own structures, on Cu, Ru, Mo and TiN, r²SCAN+rVV10 bound molecules more strongly by 0.42 eV on average (44%, in 38 cases), and atoms and radicals by 0.45 eV (12%, in 17). rev-vdW-DF2 did so by 21% and 13%. In 70 random cases, two searches that were at least as thorough as this one differed by over 0.05 eV in five (by up to 1.2 eV, or about 50%), and in a sixth only one of them found a minimum with the molecule whole. So a lower structure is missed in a few per cent or more. In 25 cases, 1.3 to 2 times the area moved the energy by 0.02 eV on average (1%), and 0.19 at most. On ten metallic faces two more held layers moved CO's and O's energies by 0.06 eV on average (2%), and by 0.13 at most.", "notes": ["The energies here count from a higher, metastable form."], "adsorption_energy_eV": {"r²SCAN+rVV10": -1.86, "rev-vdW-DF2": -1.66, "vdW-DF2": -1.12}, "agreement": "The 3 functionals agree on the sign. They span 0.74 eV, or 40% of r²SCAN+rVV10's value.", "log10_of_the_desorption_rate_per_s": {"about": "Only an estimate, which takes the binding energy for the barrier. Its prefactor of 1e16 per second is assumed, and could be off by two or three powers of ten. Each 0.1 eV of error in the energy is about another, and r²SCAN+rVV10 mostly binds too strongly, so the true rate is probably higher, and may lie outside the range. A reaction may come first.", "150 °C": {"r²SCAN+rVV10": -6, "range_over_the_functionals": [-6, 3]}, "300 °C": {"r²SCAN+rVV10": 0, "range_over_the_functionals": [0, 6]}}, "in_r²SCAN+rVV10": {"geometry": {"about": "A bond here is a distance within 0.4 Å of the sum of two covalent radii, or 0.3 Å with H.", "binding": "Its O is bonded to 2 Mo of the surface; 1 of its C is bonded to 1 Mo of the surface; 1 of its H is bonded to 1 Mo of the surface.", "bonds_to_the_surface": {"adsorbate O (which had bonds to 1 C) to surface Mo (which had 2 N among its neighbours)": {"ang": [2.14], "bond_index_ICOBI": [0.42]}, "adsorbate O (which had bonds to 1 C) to surface Mo (which had 3 N among its neighbours)": {"ang": [2.17], "bond_index_ICOBI": [0.42]}, "adsorbate C (which had bonds to 2 C and 1 O) to surface Mo (which had 3 N among its neighbours)": {"ang": [2.29], "bond_index_ICOBI": [0.55]}, "adsorbate H (which had bonds to 1 C) to surface Mo (which had 2 N among its neighbours)": {"ang": [2.04], "bond_index_ICOBI": [0.07]}}, "height_of_its_lowest_O_over_the_outermost_Mo_and_N_ang": 1.37, "its_most_changed_bonds_free_and_adsorbed_ang": {"C–O": [[1.21, 1.443]], "C–H": [[1.087, 1.12], [1.092, 1.099], [1.093, 1.099], [1.087, 1.09]], "C–C": [[1.509, 1.529], [1.509, 1.519]]}, "angles_free_and_adsorbed_deg": {"at its bonded C": [[116.2, 121.9, 121.9], [107.2, 107.5, 109.4]]}, "largest_move_in_the_slab_but_for_H_ang": {"Mo": 0.17}, "shortest_distance_to_its_periodic_images_ang": 8.18}, "parts_of_the_energy_eV": {"straining_the_slab": 0.36, "straining_the_adsorbate": 2.91, "joining_the_two_in_those_shapes": -5.13}, "rVV10's_term_within_the_whole_eV": -0.47, "bader_charges_e": {"net_on_the_adsorbate's_atoms": -0.96, "at_its_closest_bonds_before_and_after": {"adsorbate O (which had bonds to 1 C)": [-1.19, -1.12], "adsorbate C (which had bonds to 2 C and 1 O)": [1.08, 0.22], "surface Mo (which had 3 N among its neighbours)": [0.94, 1.14], "adsorbate H (which had bonds to 1 C)": [0.03, -0.1]}}, "dipole_of_the_free_adsorbate_debye": 3.07, "work_function_clean_and_covered_eV": [3.79, 3.69], "d_band_centre_of_the_clean_site_from_the_fermi_level_eV": {"Mo": -0.34}, "other_relaxed_structures": [{"binding": "3 of its C are each bonded to 1 Mo of the surface; its O is bonded to 2 Mo of the surface; 2 of its H are each bonded to 1 Mo of the surface.", "closest_bonds": ["adsorbate C (which had bonds to 2 C and 1 O) to surface Mo (which had 3 N among its neighbours), 2.26 Å", "adsorbate O (which had bonds to 1 C) to surface Mo (which had 2 N among its neighbours), 2.19 Å"], "energy_from_the_same_zero_eV": -1.82}, {"binding": "Its O is bonded to 1 Mo of the surface.", "closest_bonds": ["adsorbate O (which had bonds to 1 C) to surface Mo (which had 3 N among its neighbours), 2.13 Å"], "energy_from_the_same_zero_eV": -1.3}], "structure": {"about": "In Å, from the slab's nearest atom, with z along the outward normal.", "cell_ang": [[12.014, 0.0, 0.0], [0.0, 12.014, 0.0], [0.0, 0.0, 27.0]], "adsorbate": ["C 0.37 0.77 2.65", "C 1.05 1.98 2.02", "C 1.17 3.05 3.11", "O 2.39 1.62 1.63", "H 0.99 0.36 3.45", "H -0.61 1.05 3.05", "H 0.18 -0.14 2.03", "H 0.18 3.43 3.38", "H 1.77 3.89 2.78", "H 1.62 2.62 4.02"], "nearest_atoms_of_the_slab": ["Mo 0.00 0.00 0.00", "Mo 2.98 2.93 0.05", "Mo 2.90 0.11 0.16", "Mo 0.09 2.92 0.18", "N 1.52 4.55 0.37", "N 1.50 -1.54 0.40", "N 4.61 1.49 0.29", "N -1.54 1.50 0.34", "Mo 1.51 1.51 -1.68", "Mo -0.01 -3.04 0.12", "Mo 3.04 6.00 0.11", "Mo -3.05 -0.02 0.10", "Mo 0.02 6.00 0.02"]}}, "as_the_other_functionals_relaxed_it": {"rev-vdW-DF2": {"lattice_longer_by_percent": 0.3, "bond_from_its_O_to_Mo_ang": 2.14}, "vdW-DF2": {"lattice_longer_by_percent": 2.9, "binding": "Its O is bonded to 2 Mo of the surface; 1 of its C is bonded to 1 Mo of the surface.", "bond_from_its_O_to_Mo_ang": 2.19}}, "orbital_levels_from_the_vacuum_eV": {"about": "An empty level within 1.2 eV of the vacuum is left out.", "r²SCAN+rVV10": {"free_adsorbate": {"highest_filled": -5.9, "lowest_empty": -1.28}}}, "runs_below": "They are those on the slab with its adsorbate, and any that ran out of memory. The references' had like inputs, and are left out with their warnings. The first steps were stopped after six on purpose, which the DFT code can call a failure.", "run_times": ["relaxations with a learned potential, and not DFT (106 atoms): 33 s on one shared H100.", "search for poses with the learned potential PET-MAD-S 1.6.0 and D3 (106 atoms): 937 s on 16 vCPUs (Intel Xeon).", "r²SCAN+rVV10 first steps from several poses in the DFT code, 3 runs (106 atoms): 804 to 2,190 s each on 8 vCPUs (AMD EPYC, Intel Xeon).", "r²SCAN+rVV10 relaxation, 4 runs (106 atoms): 279 to 2,123 s each on 8 vCPUs (AMD EPYC, Intel Xeon).", "r²SCAN+rVV10 single point, 3 runs (106 atoms): 425 to 1,797 s each on 16 vCPUs (AMD EPYC, Intel Xeon).", "rev-vdW-DF2 relaxation (106 atoms): 384 s on 8 vCPUs (AMD EPYC).", "rev-vdW-DF2 single point (106 atoms): 102 s on 16 vCPUs (AMD EPYC).", "vdW-DF2 relaxation (106 atoms): 505 s on 8 vCPUs (AMD EPYC).", "vdW-DF2 single point (106 atoms): 147 s on 16 vCPUs (Intel Xeon)."]}